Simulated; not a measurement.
{"material": "amorphous P₀.₇Y₀.₃O₂.₂ on GaN", "family": "amorphous insulators on GaN and silicon carbide", "design": {"channel": "GaN", "host": "P", "guest": "Y", "share": 0.3, "nitrogen": 0}, "what": "one periodic stack of amorphous P₀.₇Y₀.₃O₂.₂ and GaN(0001), with two interfaces", "formula": "Ga120Y11H18N120O88P25", "method": "Quenched from the melt with the learned potential PET-MAD, and partly relaxed in r²SCAN with the channel's inner planes held. The barriers use this stack's line-up, HSE06 edges for the channel, and dielectric-dependent PBE0 edges for the vibrating glass. The channel is two mirrored halves, whose backs are capped with hydrogen and face each other across a gap.", "check_against_measurements": {"summary": "Barriers for holes were compared with 18 photoemission values from three groups, mostly of simple oxides on GaN. A change of insulator within one group's values was 0.63 eV off, against 1.03 eV for predicting no change, but among the metal oxides alone it was hardly better than predicting no change. Barriers for electrons failed the same check (1.6 eV off, no better than no change), and oxynitrides, the interface's own dipole and the other properties are unchecked.", "properties": {"barrier for holes": {"bar": "missed, with an error in a change of 0.63 eV, where 0.5 was allowed and predicting no change gives 1.03", "least_change_taken_as_resolved": "0.65 eV"}}, "failed": {"barrier for electrons": "an error in a change of 1.63 eV, against a bar of 0.50 and 1.60 for predicting no change"}}, "known_limit": "Against 12 measured cases on GaN and SiC, ten of this method's conduction edges were within about 0.8 eV, as often high as low. MgO's was about 3 eV too low, and that of an oxide of Al and Ti 1.5 eV too high. So a change in the barrier for electrons between insulators was no better than predicting none.", "caveats": ["By our own rule, a cell is partly crystallised if its cations' strongest Bragg peak is over half a perfect crystal's. Glassy ones have 0.15 to 0.4 of it, and some lie between.", "The hybrid's gaps of these glasses can miss those of real films by about 2 eV either way. Silica's is 9.9 eV against a measured 8.9 (Afanas'ev and Stesmans, 2000), and MgO's barriers on GaN are 2.3 eV for holes and 0.1 for electrons, against a measured 1.2 and 2.8 (Supardan and colleagues, 2019)."], "quench_ps": 13.8, "partly_crystallised": false, "strongest_bragg_peak_of_the_cations": 0.246, "barriers_ev": {"electrons": 4.575, "holes": 1.38}, "r2scan_gap_at_one_k_point_ev": 1.78, "largest_force_left_ev_angstrom": 0.134, "structure_from_learned_potential": {"lattice_angstrom": [[9.567, 5.524, 0.0], [-9.567, 5.524, 0.0], [0.0, 0.0, 47.619]], "sites_fractional": [["Ga", 0.9912, 0.4986, 0.5886], ["Ga", 0.159, 0.8289, 0.5864], ["Ga", 0.9979, 0.9973, 0.5898], ["Ga", 0.169, 0.3376, 0.5901], ["Ga", 0.325, 0.6694, 0.5906], ["Ga", 0.329, 0.1594, 0.5887], ["Ga", 0.4958, 0.5043, 0.5894], ["Ga", 0.6671, 0.8374, 0.5903], ["Ga", 0.4989, 0.0019, 0.5862], ["Ga", 0.6651, 0.3338, 0.5881], ["Ga", 0.8302, 0.664, 0.5875], ["Ga", 0.8322, 0.165, 0.5892], ["N", 0.1598, 0.6615, 0.5747], ["N", 0.3285, 0.9948, 0.574], ["N", 0.1648, 0.1669, 0.5772], ["N", 0.3299, 0.5054, 0.5757], ["N", 0.4971, 0.8317, 0.5769], ["N", 0.4942, 0.3328, 0.5772], ["N", 0.6634, 0.6693, 0.5765], ["N", 0.8336, 0.9996, 0.5757], ["N", 0.6683, 0.1684, 0.575], ["N", 0.8282, 0.498, 0.5733], ["N", 0.9947, 0.8326, 0.5748], ["N", 0.9994, 0.333, 0.5772], ["Ga", 0.1661, 0.6654, 0.5343], ["Ga", 0.3326, 0.9993, 0.5336], ["Ga", 0.1661, 0.1667, 0.5353], ["Ga", 0.3326, 0.5011, 0.5349], ["Ga", 0.4995, 0.832, 0.5351], ["Ga", 0.4994, 0.3336, 0.5351], ["Ga", 0.6662, 0.6673, 0.535], ["Ga", 0.8335, 0.9997, 0.5348], ["Ga", 0.6679, 0.1676, 0.5342], ["Ga", 0.8332, 0.4999, 0.5336], ["Ga", 0.9991, 0.8334, 0.5342], ["Ga", 0.0002, 0.3334, 0.5353], ["N", 0.0, 0.5, 0.5212], ["N", 0.1667, 0.8333, 0.5212], ["N", 0.0, 0.0, 0.5212], ["N", 0.1667, 0.3333, 0.5212], ["N", 0.3333, 0.6667, 0.5212], ["N", 0.3333, 0.1667, 0.5212], ["N", 0.5, 0.5, 0.5212], ["N", 0.6667, 0.8333, 0.5212], ["N", 0.5, 0.0, 0.5212], ["N", 0.6667, 0.3333, 0.5212], ["N", 0.8333, 0.6667, 0.5212], ["N", 0.8333, 0.1667, 0.5212], ["Ga", 0.0, 0.5, 0.4801], ["Ga", 0.1667, 0.8333, 0.4801], ["Ga", 0.0, 0.0, 0.4801], ["Ga", 0.1667, 0.3333, 0.4801], ["Ga", 0.3333, 0.6667, 0.4801], ["Ga", 0.3333, 0.1667, 0.4801], ["Ga", 0.5, 0.5, 0.4801], ["Ga", 0.6667, 0.8333, 0.4801], ["Ga", 0.5, 0.0, 0.4801], ["Ga", 0.6667, 0.3333, 0.4801], ["Ga", 0.8333, 0.6667, 0.4801], ["Ga", 0.8333, 0.1667, 0.4801], ["N", 0.1667, 0.6667, 0.4667], ["N", 0.3333, 1.0, 0.4667], ["N", 0.1667, 0.1667, 0.4667], ["N", 0.3333, 0.5, 0.4667], ["N", 0.5, 0.8333, 0.4667], ["N", 0.5, 0.3333, 0.4667], ["N", 0.6667, 0.6667, 0.4667], ["N", 0.8333, 1.0, 0.4667], ["N", 0.6667, 0.1667, 0.4667], ["N", 0.8333, 0.5, 0.4667], ["N", 0.0, 0.8333, 0.4667], ["N", 1.0, 0.3333, 0.4667], ["Ga", 0.1667, 0.6667, 0.4256], ["Ga", 0.3333, 1.0, 0.4256], ["Ga", 0.1667, 0.1667, 0.4256], ["Ga", 0.3333, 0.5, 0.4256], ["Ga", 0.5, 0.8333, 0.4256], ["Ga", 0.5, 0.3333, 0.4256], ["Ga", 0.6667, 0.6667, 0.4256], ["Ga", 0.8333, 1.0, 0.4256], ["Ga", 0.6667, 0.1667, 0.4256], ["Ga", 0.8333, 0.5, 0.4256], ["Ga", 0.0, 0.8333, 0.4256], ["Ga", 1.0, 0.3333, 0.4256], ["N", 0.0, 0.5, 0.4121], ["N", 0.1667, 0.8333, 0.4121], ["N", 0.0, 0.0, 0.4121], ["N", 0.1667, 0.3333, 0.4121], ["N", 0.3333, 0.6667, 0.4121], ["N", 0.3333, 0.1667, 0.4121], ["N", 0.5, 0.5, 0.4121], ["N", 0.6667, 0.8333, 0.4121], ["N", 0.5, 0.0, 0.4121], ["N", 0.6667, 0.3333, 0.4121], ["N", 0.8333, 0.6667, 0.4121], ["N", 0.8333, 0.1667, 0.4121], ["Ga", 0.0, 0.5, 0.371], ["Ga", 0.1667, 0.8333, 0.371], ["Ga", 0.0, 0.0, 0.371], ["Ga", 0.1667, 0.3333, 0.371], ["Ga", 0.3333, 0.6667, 0.371], ["Ga", 0.3333, 0.1667, 0.371], ["Ga", 0.5, 0.5, 0.371], ["Ga", 0.6667, 0.8333, 0.371], ["Ga", 0.5, 0.0, 0.371], ["Ga", 0.6667, 0.3333, 0.371], ["Ga", 0.8333, 0.6667, 0.371], ["Ga", 0.8333, 0.1667, 0.371], ["N", 0.1667, 0.6667, 0.3576], ["N", 0.3333, 1.0, 0.3576], ["N", 0.1667, 0.1667, 0.3576], ["N", 0.3333, 0.5, 0.3576], ["N", 0.5, 0.8333, 0.3576], ["N", 0.5, 0.3333, 0.3576], ["N", 0.6667, 0.6667, 0.3576], ["N", 0.8333, 1.0, 0.3576], ["N", 0.6667, 0.1667, 0.3576], ["N", 0.8333, 0.5, 0.3576], ["N", 0.0, 0.8333, 0.3576], ["N", 1.0, 0.3333, 0.3576], ["H", 0.3333, 1.0, 0.3362], ["H", 0.1667, 0.1667, 0.3362], ["H", 0.3333, 0.5, 0.3362], ["H", 0.5, 0.8333, 0.3362], ["H", 0.6667, 0.6667, 0.3362], ["H", 0.6667, 0.1667, 0.3362], ["H", 0.8333, 0.5, 0.3362], ["H", 0.0, 0.8333, 0.3362], ["H", 1.0, 0.3333, 0.3362], ["Ga", 0.0015, 0.4967, 0.001], ["Ga", 0.1677, 0.829, 0.0014], ["Ga", 0.0016, 0.0, 0.0001], ["Ga", 0.18, 0.3343, 0.9983], ["Ga", 0.3334, 0.6669, 0.0004], ["Ga", 0.3541, 0.1608, 0.9976], ["Ga", 0.5052, 0.505, 0.0023], ["Ga", 0.6712, 0.8376, 0.001], ["Ga", 0.498, 0.0138, 0.9988], ["Ga", 0.6703, 0.332, 0.0036], ["Ga", 0.8364, 0.6624, 0.9999], ["Ga", 0.8374, 0.1632, 0.0012], ["N", 0.1654, 0.6622, 0.0141], ["N", 0.3276, 0.9916, 0.0157], ["N", 0.1796, 0.1657, 0.0102], ["N", 0.3358, 0.5031, 0.0142], ["N", 0.5002, 0.8396, 0.011], ["N", 0.5033, 0.3359, 0.0136], ["N", 0.6737, 0.6705, 0.0134], ["N", 0.8382, 0.0001, 0.0157], ["N", 0.6721, 0.1654, 0.0143], ["N", 0.8385, 0.5, 0.0154], ["N", 0.0011, 0.8316, 0.0123], ["N", 0.0091, 0.3318, 0.0118], ["Ga", 0.1664, 0.6662, 0.0549], ["Ga", 0.3328, 0.9994, 0.0554], ["Ga", 0.1691, 0.1666, 0.0532], ["Ga", 0.3328, 0.5003, 0.0548], ["Ga", 0.4999, 0.8349, 0.0536], ["Ga", 0.4993, 0.3329, 0.0548], ["Ga", 0.6683, 0.6676, 0.0546], ["Ga", 0.834, 0.0, 0.0554], ["Ga", 0.6672, 0.1654, 0.055], ["Ga", 0.8345, 0.5007, 0.0555], ["Ga", 0.0001, 0.8332, 0.0541], ["Ga", 0.0016, 0.3332, 0.054], ["N", 0.0, 0.5, 0.068], ["N", 0.1667, 0.8333, 0.068], ["N", 0.0, 0.0, 0.068], ["N", 0.1667, 0.3333, 0.068], ["N", 0.3333, 0.6667, 0.068], ["N", 0.3333, 0.1667, 0.068], ["N", 0.5, 0.5, 0.068], ["N", 0.6667, 0.8333, 0.068], ["N", 0.5, 0.0, 0.068], ["N", 0.6667, 0.3333, 0.068], ["N", 0.8333, 0.6667, 0.068], ["N", 0.8333, 0.1667, 0.068], ["Ga", 0.0, 0.5, 0.1091], ["Ga", 0.1667, 0.8333, 0.1091], ["Ga", 0.0, 0.0, 0.1091], ["Ga", 0.1667, 0.3333, 0.1091], ["Ga", 0.3333, 0.6667, 0.1091], ["Ga", 0.3333, 0.1667, 0.1091], ["Ga", 0.5, 0.5, 0.1091], ["Ga", 0.6667, 0.8333, 0.1091], ["Ga", 0.5, 0.0, 0.1091], ["Ga", 0.6667, 0.3333, 0.1091], ["Ga", 0.8333, 0.6667, 0.1091], ["Ga", 0.8333, 0.1667, 0.1091], ["N", 0.1667, 0.6667, 0.1225], ["N", 0.3333, 1.0, 0.1225], ["N", 0.1667, 0.1667, 0.1225], ["N", 0.3333, 0.5, 0.1225], ["N", 0.5, 0.8333, 0.1225], ["N", 0.5, 0.3333, 0.1225], ["N", 0.6667, 0.6667, 0.1225], ["N", 0.8333, 1.0, 0.1225], ["N", 0.6667, 0.1667, 0.1225], ["N", 0.8333, 0.5, 0.1225], ["N", 0.0, 0.8333, 0.1225], ["N", 1.0, 0.3333, 0.1225], ["Ga", 0.1667, 0.6667, 0.1636], ["Ga", 0.3333, 1.0, 0.1636], ["Ga", 0.1667, 0.1667, 0.1636], ["Ga", 0.3333, 0.5, 0.1636], ["Ga", 0.5, 0.8333, 0.1636], ["Ga", 0.5, 0.3333, 0.1636], ["Ga", 0.6667, 0.6667, 0.1636], ["Ga", 0.8333, 1.0, 0.1636], ["Ga", 0.6667, 0.1667, 0.1636], ["Ga", 0.8333, 0.5, 0.1636], ["Ga", 0.0, 0.8333, 0.1636], ["Ga", 1.0, 0.3333, 0.1636], ["N", 0.0, 0.5, 0.1771], ["N", 0.1667, 0.8333, 0.1771], ["N", 0.0, 0.0, 0.1771], ["N", 0.1667, 0.3333, 0.1771], ["N", 0.3333, 0.6667, 0.1771], ["N", 0.3333, 0.1667, 0.1771], ["N", 0.5, 0.5, 0.1771], ["N", 0.6667, 0.8333, 0.1771], ["N", 0.5, 0.0, 0.1771], ["N", 0.6667, 0.3333, 0.1771], ["N", 0.8333, 0.6667, 0.1771], ["N", 0.8333, 0.1667, 0.1771], ["Ga", 0.0, 0.5, 0.2182], ["Ga", 0.1667, 0.8333, 0.2182], ["Ga", 0.0, 0.0, 0.2182], ["Ga", 0.1667, 0.3333, 0.2182], ["Ga", 0.3333, 0.6667, 0.2182], ["Ga", 0.3333, 0.1667, 0.2182], ["Ga", 0.5, 0.5, 0.2182], ["Ga", 0.6667, 0.8333, 0.2182], ["Ga", 0.5, 0.0, 0.2182], ["Ga", 0.6667, 0.3333, 0.2182], ["Ga", 0.8333, 0.6667, 0.2182], ["Ga", 0.8333, 0.1667, 0.2182], ["N", 0.1667, 0.6667, 0.2316], ["N", 0.3333, 1.0, 0.2316], ["N", 0.1667, 0.1667, 0.2316], ["N", 0.3333, 0.5, 0.2316], ["N", 0.5, 0.8333, 0.2316], ["N", 0.5, 0.3333, 0.2316], ["N", 0.6667, 0.6667, 0.2316], ["N", 0.8333, 1.0, 0.2316], ["N", 0.6667, 0.1667, 0.2316], ["N", 0.8333, 0.5, 0.2316], ["N", 0.0, 0.8333, 0.2316], ["N", 1.0, 0.3333, 0.2316], ["H", 0.3333, 1.0, 0.253], ["H", 0.1667, 0.1667, 0.253], ["H", 0.3333, 0.5, 0.253], ["H", 0.5, 0.8333, 0.253], ["H", 0.6667, 0.6667, 0.253], ["H", 0.6667, 0.1667, 0.253], ["H", 0.8333, 0.5, 0.253], ["H", 0.0, 0.8333, 0.253], ["H", 1.0, 0.3333, 0.253], ["O", 0.661, 0.0565, 0.7359], ["O", 0.8479, 0.6238, 0.9615], ["O", 0.3122, 0.6076, 0.7178], ["O", 0.1262, 0.6763, 0.6704], ["O", 0.4091, 0.879, 0.9357], ["O", 0.62, 0.768, 0.837], ["Y", 0.1441, 0.7989, 0.8761], ["P", 0.9933, 0.967, 0.6601], ["O", 0.9773, 0.2831, 0.7381], ["O", 0.6971, 0.8703, 0.9631], ["O", 0.1147, 0.4121, 0.8302], ["O", 0.872, 0.0049, 0.6662], ["O", 0.9765, 0.4881, 0.9607], ["O", 0.7581, 0.5572, 0.7262], ["Y", 0.3233, 0.1956, 0.6985], ["O", 0.6975, 0.3416, 0.7538], ["P", 0.6419, 0.2387, 0.7804], ["Y", 0.8565, 0.0972, 0.7658], ["O", 0.4669, 0.1497, 0.6672], ["O", 0.5497, 0.2969, 0.8835], ["O", 0.1204, 0.7862, 0.624], ["O", 0.8575, 0.3229, 0.6975], ["O", 0.5591, 0.3211, 0.7116], ["P", 0.1491, 0.3732, 0.7995], ["Y", 0.5003, 0.4382, 0.7998], ["O", 0.1542, 0.894, 0.8324], ["O", 0.6773, 0.639, 0.889], ["Y", 0.8902, 0.0913, 0.8793], ["P", 0.986, 0.3814, 0.7155], ["O", 0.7569, 0.2131, 0.7881], ["O", 0.5087, 0.0981, 0.7695], ["O", 0.0254, 0.5297, 0.7259], ["O", 0.1363, 0.9603, 0.7825], ["P", 0.0853, 0.9534, 0.7495], ["O", 0.3732, 0.3284, 0.6592], ["O", 0.4674, 0.1237, 0.9713], ["Y", 0.9476, 0.6637, 0.6993], ["O", 0.4888, 0.4396, 0.8498], ["O", 0.6843, 0.8757, 0.6289], ["P", 0.4027, 0.0538, 0.6424], ["O", 0.118, 0.621, 0.8511], ["O", 0.2375, 0.5132, 0.877], ["O", 0.3096, 0.2768, 0.8862], ["O", 0.0276, 0.2306, 0.7935], ["O", 0.9364, 0.7136, 0.8953], ["O", 0.5325, 0.4376, 0.7547], ["O", 0.2057, 0.0801, 0.736], ["O", 0.7756, 0.0308, 0.8391], ["P", 0.5058, 0.0003, 0.7439], ["O", 0.1685, 0.4898, 0.7797], ["O", 0.8369, 0.1348, 0.9629], ["O", 0.2848, 0.6535, 0.9616], ["O", 0.51, 0.0443, 0.624], ["Y", 0.6418, 0.1708, 0.6946], ["O", 0.811, 0.5015, 0.6686], ["P", 0.2055, 0.7531, 0.6448], ["O", 0.4259, 0.8522, 0.7535], ["Y", 0.5756, 0.2476, 0.9285], ["Y", 0.1361, 0.4491, 0.9197], ["O", 0.1743, 0.011, 0.887], ["O", 0.81, 0.6216, 0.6249], ["O", 0.3412, 0.1734, 0.8482], ["Y", 0.2162, 0.6659, 0.7537], ["O", 0.092, 0.1452, 0.8559], ["O", 0.3489, 0.6365, 0.8347], ["O", 0.6838, 0.3574, 0.6266], ["P", 0.8336, 0.7203, 0.8174], ["O", 0.5342, 0.8277, 0.8965], ["O", 0.801, 0.4453, 0.9208], ["O", 0.3318, 0.5276, 0.6693], ["O", 0.5834, 0.2954, 0.8019], ["O", 0.9432, 0.8248, 0.673], ["O", 0.3057, 0.3766, 0.7119], ["O", 0.9627, 0.9958, 0.9624], ["O", 0.3696, 0.9146, 0.8848], ["O", 0.23, 0.3653, 0.959], ["O", 0.6939, 0.9184, 0.7919], ["O", 0.3725, 0.4987, 0.9187], ["O", 0.5959, 0.0748, 0.9102], ["P", 0.2599, 0.7581, 0.9445], ["O", 0.8257, 0.9939, 0.9203], ["P", 0.8308, 0.9989, 0.9513], ["O", 0.1244, 0.077, 0.6741], ["O", 0.8689, 0.8808, 0.8747], ["P", 0.2706, 0.481, 0.7003], ["P", 0.3446, 0.4319, 0.6454], ["O", 0.2063, 0.3654, 0.6285], ["P", 0.2068, 0.1331, 0.869], ["O", 0.3099, 0.0934, 0.6257], ["P", 0.6339, 0.4231, 0.7357], ["P", 0.8143, 0.494, 0.6373], ["P", 0.3832, 0.4275, 0.9451], ["P", 0.4824, 0.9259, 0.9042], ["O", 0.9454, 0.4892, 0.6263], ["O", 0.9535, 0.9627, 0.7515], ["O", 0.2912, 0.6991, 0.6289], ["Y", 0.4864, 0.6395, 0.8727], ["O", 0.197, 0.7722, 0.791], ["O", 0.7071, 0.6191, 0.8018], ["O", 0.2842, 0.3697, 0.802], ["O", 0.8352, 0.1403, 0.6278], ["O", 0.0009, 0.9695, 0.6279], ["O", 0.4935, 0.5384, 0.9649], ["O", 0.3148, 0.9062, 0.657], ["P", 0.4425, 0.3089, 0.867], ["P", 0.2058, 0.5523, 0.8477], ["O", 0.6628, 0.0235, 0.6673], ["O", 0.8383, 0.672, 0.8477], ["P", 0.8267, 0.7318, 0.8801], ["O", 0.4419, 0.035, 0.719], ["O", 0.7134, 0.3611, 0.9659], ["P", 0.7236, 0.8996, 0.8219], ["O", 0.9595, 0.7254, 0.8013], ["O", 0.194, 0.8248, 0.9624], ["O", 0.1074, 0.4043, 0.694], ["O", 0.4164, 0.3104, 0.9415], ["O", 0.4674, 0.5356, 0.6268], ["P", 0.1238, 0.8426, 0.8028], ["O", 0.1759, 0.6842, 0.9185], ["P", 0.7582, 0.01, 0.6467], ["O", 0.9844, 0.2815, 0.9013], ["O", 0.0665, 0.8154, 0.7372], ["O", 0.8603, 0.8721, 0.8175], ["P", 0.8412, 0.4892, 0.9507]]}, "structure_after_r2scan": {"lattice_angstrom": [[9.567, 5.524, 0.0], [-9.567, 5.524, 0.0], [0.0, 0.0, 47.619]], "sites_fractional": [["Ga", 0.9925, 0.4989, 0.5887], ["Ga", 0.1602, 0.829, 0.5868], ["Ga", 0.9992, 0.9977, 0.59], ["Ga", 0.1708, 0.3381, 0.5904], ["Ga", 0.3264, 0.6701, 0.5907], ["Ga", 0.3302, 0.1594, 0.589], ["Ga", 0.4971, 0.5048, 0.5896], ["Ga", 0.6685, 0.8383, 0.5907], ["Ga", 0.5002, 0.0025, 0.5863], ["Ga", 0.6665, 0.3343, 0.5883], ["Ga", 0.8312, 0.6645, 0.5876], ["Ga", 0.8338, 0.1653, 0.5896], ["N", 0.1609, 0.6619, 0.5748], ["N", 0.3296, 0.9951, 0.574], ["N", 0.1665, 0.1674, 0.5772], ["N", 0.3314, 0.5062, 0.5758], ["N", 0.4986, 0.8325, 0.5769], ["N", 0.4954, 0.3331, 0.5772], ["N", 0.6645, 0.6701, 0.5767], ["N", 0.835, 0.0001, 0.5757], ["N", 0.67, 0.1691, 0.5751], ["N", 0.8294, 0.4985, 0.5733], ["N", 0.9961, 0.8329, 0.5749], ["N", 0.001, 0.3333, 0.5773], ["Ga", 0.1661, 0.6654, 0.5344], ["Ga", 0.3326, 0.9993, 0.5338], ["Ga", 0.1663, 0.1668, 0.5355], ["Ga", 0.3327, 0.5012, 0.5351], ["Ga", 0.4996, 0.8321, 0.5352], ["Ga", 0.4994, 0.3336, 0.5353], ["Ga", 0.6663, 0.6675, 0.5352], ["Ga", 0.8336, 0.9998, 0.535], ["Ga", 0.6682, 0.1678, 0.5344], ["Ga", 0.8333, 0.5, 0.5337], ["Ga", 0.9992, 0.8334, 0.5343], ["Ga", 0.0004, 0.3335, 0.5355], ["N", 0.0, 0.5, 0.5212], ["N", 0.1667, 0.8333, 0.5212], ["N", 0.0, 0.0, 0.5212], ["N", 0.1667, 0.3333, 0.5212], ["N", 0.3333, 0.6667, 0.5212], ["N", 0.3333, 0.1667, 0.5212], ["N", 0.5, 0.5, 0.5212], ["N", 0.6667, 0.8333, 0.5212], ["N", 0.5, 0.0, 0.5212], ["N", 0.6667, 0.3333, 0.5212], ["N", 0.8333, 0.6667, 0.5212], ["N", 0.8333, 0.1667, 0.5212], ["Ga", 0.0, 0.5, 0.4801], ["Ga", 0.1667, 0.8333, 0.4801], ["Ga", 0.0, 0.0, 0.4801], ["Ga", 0.1667, 0.3333, 0.4801], ["Ga", 0.3333, 0.6667, 0.4801], ["Ga", 0.3333, 0.1667, 0.4801], ["Ga", 0.5, 0.5, 0.4801], ["Ga", 0.6667, 0.8333, 0.4801], ["Ga", 0.5, 0.0, 0.4801], ["Ga", 0.6667, 0.3333, 0.4801], ["Ga", 0.8333, 0.6667, 0.4801], ["Ga", 0.8333, 0.1667, 0.4801], ["N", 0.1667, 0.6667, 0.4667], ["N", 0.3333, 1.0, 0.4667], ["N", 0.1667, 0.1667, 0.4667], ["N", 0.3333, 0.5, 0.4667], ["N", 0.5, 0.8333, 0.4667], ["N", 0.5, 0.3333, 0.4667], ["N", 0.6667, 0.6667, 0.4667], ["N", 0.8333, 1.0, 0.4667], ["N", 0.6667, 0.1667, 0.4667], ["N", 0.8333, 0.5, 0.4667], ["N", 0.0, 0.8333, 0.4667], ["N", 1.0, 0.3333, 0.4667], ["Ga", 0.1667, 0.6667, 0.4256], ["Ga", 0.3333, 1.0, 0.4256], ["Ga", 0.1667, 0.1667, 0.4256], ["Ga", 0.3333, 0.5, 0.4256], ["Ga", 0.5, 0.8333, 0.4256], ["Ga", 0.5, 0.3333, 0.4256], ["Ga", 0.6667, 0.6667, 0.4256], ["Ga", 0.8333, 1.0, 0.4256], ["Ga", 0.6667, 0.1667, 0.4256], ["Ga", 0.8333, 0.5, 0.4256], ["Ga", 0.0, 0.8333, 0.4256], ["Ga", 1.0, 0.3333, 0.4256], ["N", 0.0, 0.5, 0.4121], ["N", 0.1667, 0.8333, 0.4121], ["N", 0.0, 0.0, 0.4121], ["N", 0.1667, 0.3333, 0.4121], ["N", 0.3333, 0.6667, 0.4121], ["N", 0.3333, 0.1667, 0.4121], ["N", 0.5, 0.5, 0.4121], ["N", 0.6667, 0.8333, 0.4121], ["N", 0.5, 0.0, 0.4121], ["N", 0.6667, 0.3333, 0.4121], ["N", 0.8333, 0.6667, 0.4121], ["N", 0.8333, 0.1667, 0.4121], ["Ga", 0.0, 0.5, 0.371], ["Ga", 0.1667, 0.8333, 0.371], ["Ga", 0.0, 0.0, 0.371], ["Ga", 0.1667, 0.3333, 0.371], ["Ga", 0.3333, 0.6667, 0.371], ["Ga", 0.3333, 0.1667, 0.371], ["Ga", 0.5, 0.5, 0.371], ["Ga", 0.6667, 0.8333, 0.371], ["Ga", 0.5, 0.0, 0.371], ["Ga", 0.6667, 0.3333, 0.371], ["Ga", 0.8333, 0.6667, 0.371], ["Ga", 0.8333, 0.1667, 0.371], ["N", 0.1667, 0.6667, 0.3576], ["N", 0.3333, 1.0, 0.3576], ["N", 0.1667, 0.1667, 0.3576], ["N", 0.3333, 0.5, 0.3576], ["N", 0.5, 0.8333, 0.3576], ["N", 0.5, 0.3333, 0.3576], ["N", 0.6667, 0.6667, 0.3576], ["N", 0.8333, 1.0, 0.3576], ["N", 0.6667, 0.1667, 0.3576], ["N", 0.8333, 0.5, 0.3576], ["N", 0.0, 0.8333, 0.3576], ["N", 1.0, 0.3333, 0.3576], ["H", 0.3333, 1.0, 0.3362], ["H", 0.1667, 0.1667, 0.3362], ["H", 0.3333, 0.5, 0.3362], ["H", 0.5, 0.8333, 0.3362], ["H", 0.6667, 0.6667, 0.3362], ["H", 0.6667, 0.1667, 0.3362], ["H", 0.8333, 0.5, 0.3362], ["H", 0.0, 0.8333, 0.3362], ["H", 1.0, 0.3333, 0.3362], ["Ga", 0.9996, 0.4976, 0.0006], ["Ga", 0.1668, 0.8307, 0.0014], ["Ga", 0.0006, 0.0024, 0.9997], ["Ga", 0.1778, 0.3357, 0.9983], ["Ga", 0.3315, 0.6677, 1.0], ["Ga", 0.3526, 0.162, 0.9972], ["Ga", 0.5031, 0.5055, 0.002], ["Ga", 0.6702, 0.838, 0.0006], ["Ga", 0.497, 0.0153, 0.9984], ["Ga", 0.6684, 0.3332, 0.0034], ["Ga", 0.8352, 0.664, 0.9997], ["Ga", 0.8347, 0.1636, 0.001], ["N", 0.1639, 0.663, 0.0141], ["N", 0.3273, 0.9931, 0.0157], ["N", 0.1784, 0.1673, 0.0103], ["N", 0.3343, 0.5044, 0.0141], ["N", 0.4994, 0.8404, 0.0107], ["N", 0.5017, 0.3368, 0.0137], ["N", 0.672, 0.6707, 0.0133], ["N", 0.8368, 0.001, 0.0156], ["N", 0.6707, 0.1672, 0.0143], ["N", 0.8374, 0.5014, 0.0153], ["N", 0.0, 0.8337, 0.0121], ["N", 0.007, 0.3324, 0.0117], ["Ga", 0.1662, 0.6663, 0.0548], ["Ga", 0.3327, 0.9995, 0.0553], ["Ga", 0.1692, 0.1668, 0.053], ["Ga", 0.3326, 0.5005, 0.0547], ["Ga", 0.4997, 0.8351, 0.0533], ["Ga", 0.499, 0.333, 0.0547], ["Ga", 0.6682, 0.6677, 0.0544], ["Ga", 0.8339, 0.0002, 0.0553], ["Ga", 0.667, 0.1657, 0.0549], ["Ga", 0.8344, 0.5009, 0.0553], ["Ga", 0.9999, 0.8335, 0.0539], ["Ga", 0.0014, 0.3332, 0.0538], ["N", 0.0, 0.5, 0.068], ["N", 0.1667, 0.8333, 0.068], ["N", 0.0, 0.0, 0.068], ["N", 0.1667, 0.3333, 0.068], ["N", 0.3333, 0.6667, 0.068], ["N", 0.3333, 0.1667, 0.068], ["N", 0.5, 0.5, 0.068], ["N", 0.6667, 0.8333, 0.068], ["N", 0.5, 0.0, 0.068], ["N", 0.6667, 0.3333, 0.068], ["N", 0.8333, 0.6667, 0.068], ["N", 0.8333, 0.1667, 0.068], ["Ga", 0.0, 0.5, 0.1091], ["Ga", 0.1667, 0.8333, 0.1091], ["Ga", 0.0, 0.0, 0.1091], ["Ga", 0.1667, 0.3333, 0.1091], ["Ga", 0.3333, 0.6667, 0.1091], ["Ga", 0.3333, 0.1667, 0.1091], ["Ga", 0.5, 0.5, 0.1091], ["Ga", 0.6667, 0.8333, 0.1091], ["Ga", 0.5, 0.0, 0.1091], ["Ga", 0.6667, 0.3333, 0.1091], ["Ga", 0.8333, 0.6667, 0.1091], ["Ga", 0.8333, 0.1667, 0.1091], ["N", 0.1667, 0.6667, 0.1225], ["N", 0.3333, 1.0, 0.1225], ["N", 0.1667, 0.1667, 0.1225], ["N", 0.3333, 0.5, 0.1225], ["N", 0.5, 0.8333, 0.1225], ["N", 0.5, 0.3333, 0.1225], ["N", 0.6667, 0.6667, 0.1225], ["N", 0.8333, 1.0, 0.1225], ["N", 0.6667, 0.1667, 0.1225], ["N", 0.8333, 0.5, 0.1225], ["N", 0.0, 0.8333, 0.1225], ["N", 1.0, 0.3333, 0.1225], ["Ga", 0.1667, 0.6667, 0.1636], ["Ga", 0.3333, 1.0, 0.1636], ["Ga", 0.1667, 0.1667, 0.1636], ["Ga", 0.3333, 0.5, 0.1636], ["Ga", 0.5, 0.8333, 0.1636], ["Ga", 0.5, 0.3333, 0.1636], ["Ga", 0.6667, 0.6667, 0.1636], ["Ga", 0.8333, 1.0, 0.1636], ["Ga", 0.6667, 0.1667, 0.1636], ["Ga", 0.8333, 0.5, 0.1636], ["Ga", 0.0, 0.8333, 0.1636], ["Ga", 1.0, 0.3333, 0.1636], ["N", 0.0, 0.5, 0.1771], ["N", 0.1667, 0.8333, 0.1771], ["N", 0.0, 0.0, 0.1771], ["N", 0.1667, 0.3333, 0.1771], ["N", 0.3333, 0.6667, 0.1771], ["N", 0.3333, 0.1667, 0.1771], ["N", 0.5, 0.5, 0.1771], ["N", 0.6667, 0.8333, 0.1771], ["N", 0.5, 0.0, 0.1771], ["N", 0.6667, 0.3333, 0.1771], ["N", 0.8333, 0.6667, 0.1771], ["N", 0.8333, 0.1667, 0.1771], ["Ga", 0.0, 0.5, 0.2182], ["Ga", 0.1667, 0.8333, 0.2182], ["Ga", 0.0, 0.0, 0.2182], ["Ga", 0.1667, 0.3333, 0.2182], ["Ga", 0.3333, 0.6667, 0.2182], ["Ga", 0.3333, 0.1667, 0.2182], ["Ga", 0.5, 0.5, 0.2182], ["Ga", 0.6667, 0.8333, 0.2182], ["Ga", 0.5, 0.0, 0.2182], ["Ga", 0.6667, 0.3333, 0.2182], ["Ga", 0.8333, 0.6667, 0.2182], ["Ga", 0.8333, 0.1667, 0.2182], ["N", 0.1667, 0.6667, 0.2316], ["N", 0.3333, 1.0, 0.2316], ["N", 0.1667, 0.1667, 0.2316], ["N", 0.3333, 0.5, 0.2316], ["N", 0.5, 0.8333, 0.2316], ["N", 0.5, 0.3333, 0.2316], ["N", 0.6667, 0.6667, 0.2316], ["N", 0.8333, 1.0, 0.2316], ["N", 0.6667, 0.1667, 0.2316], ["N", 0.8333, 0.5, 0.2316], ["N", 0.0, 0.8333, 0.2316], ["N", 1.0, 0.3333, 0.2316], ["H", 0.3333, 1.0, 0.253], ["H", 0.1667, 0.1667, 0.253], ["H", 0.3333, 0.5, 0.253], ["H", 0.5, 0.8333, 0.253], ["H", 0.6667, 0.6667, 0.253], ["H", 0.6667, 0.1667, 0.253], ["H", 0.8333, 0.5, 0.253], ["H", 0.0, 0.8333, 0.253], ["H", 1.0, 0.3333, 0.253], ["O", 0.6559, 0.054, 0.7359], ["O", 0.847, 0.628, 0.9614], ["O", 0.3148, 0.6067, 0.7182], ["O", 0.1308, 0.6775, 0.6705], ["O", 0.4047, 0.88, 0.9359], ["O", 0.6085, 0.779, 0.8368], ["Y", 0.1369, 0.8, 0.8752], ["P", 0.9978, 0.9685, 0.6601], ["O", 0.9755, 0.2783, 0.737], ["O", 0.7006, 0.867, 0.9629], ["O", 0.1073, 0.4108, 0.8296], ["O", 0.8756, 0.0053, 0.6664], ["O", 0.9705, 0.4875, 0.9607], ["O", 0.7635, 0.562, 0.7268], ["Y", 0.3281, 0.1956, 0.6991], ["O", 0.6993, 0.3401, 0.7522], ["P", 0.6501, 0.2452, 0.78], ["Y", 0.855, 0.0951, 0.7654], ["O", 0.4728, 0.1508, 0.6673], ["O", 0.5363, 0.2974, 0.8841], ["O", 0.1253, 0.7892, 0.6243], ["O", 0.8627, 0.3237, 0.6959], ["O", 0.5659, 0.3297, 0.7101], ["P", 0.1457, 0.3676, 0.7997], ["Y", 0.4952, 0.4337, 0.7992], ["O", 0.1407, 0.8857, 0.8315], ["O", 0.669, 0.6429, 0.8882], ["Y", 0.884, 0.0956, 0.8786], ["P", 0.9885, 0.3794, 0.7147], ["O", 0.767, 0.2222, 0.7873], ["O", 0.514, 0.1029, 0.7707], ["O", 0.0275, 0.5272, 0.7255], ["O", 0.14, 0.9579, 0.7814], ["P", 0.0849, 0.9544, 0.749], ["O", 0.3758, 0.3272, 0.6593], ["O", 0.466, 0.1253, 0.9711], ["Y", 0.9515, 0.6652, 0.6995], ["O", 0.4824, 0.4415, 0.8495], ["O", 0.6867, 0.8782, 0.6292], ["P", 0.4075, 0.055, 0.6426], ["O", 0.1067, 0.6168, 0.8514], ["O", 0.2326, 0.5142, 0.8763], ["O", 0.2967, 0.2778, 0.8852], ["O", 0.0254, 0.2249, 0.7934], ["O", 0.9278, 0.716, 0.8932], ["O", 0.5346, 0.4362, 0.7544], ["O", 0.204, 0.0828, 0.7358], ["O", 0.7658, 0.0405, 0.839], ["P", 0.5028, 0.0053, 0.7445], ["O", 0.1687, 0.4819, 0.7789], ["O", 0.8234, 0.1314, 0.9629], ["O", 0.2794, 0.6544, 0.9615], ["O", 0.5134, 0.0444, 0.6239], ["Y", 0.6453, 0.1739, 0.6955], ["O", 0.814, 0.504, 0.6686], ["P", 0.21, 0.7552, 0.6451], ["O", 0.4154, 0.8571, 0.7536], ["Y", 0.5694, 0.2502, 0.9283], ["Y", 0.1335, 0.4519, 0.9188], ["O", 0.164, 0.0121, 0.8859], ["O", 0.8123, 0.6232, 0.6249], ["O", 0.3336, 0.1755, 0.8476], ["Y", 0.2147, 0.6605, 0.7542], ["O", 0.0819, 0.1443, 0.8542], ["O", 0.3385, 0.6384, 0.8338], ["O", 0.687, 0.359, 0.6266], ["P", 0.8182, 0.7287, 0.816], ["O", 0.5247, 0.8298, 0.8959], ["O", 0.798, 0.4495, 0.9206], ["O", 0.3372, 0.5279, 0.6697], ["O", 0.5963, 0.3071, 0.8014], ["O", 0.9484, 0.8257, 0.6724], ["O", 0.31, 0.3763, 0.7122], ["O", 0.9656, 0.0089, 0.9621], ["O", 0.3609, 0.9199, 0.8856], ["O", 0.2249, 0.3683, 0.9592], ["O", 0.6815, 0.9287, 0.7917], ["O", 0.368, 0.497, 0.9186], ["O", 0.5893, 0.0775, 0.9103], ["P", 0.2551, 0.7598, 0.9444], ["O", 0.8226, 0.9973, 0.92], ["P", 0.8286, 0.0012, 0.9509], ["O", 0.1292, 0.0785, 0.6739], ["O", 0.8589, 0.8843, 0.8737], ["P", 0.2746, 0.4804, 0.7007], ["P", 0.3483, 0.4317, 0.6458], ["O", 0.2103, 0.3668, 0.6287], ["P", 0.1962, 0.1334, 0.8677], ["O", 0.3148, 0.0946, 0.6259], ["P", 0.6379, 0.4265, 0.7351], ["P", 0.8171, 0.4959, 0.6374], ["P", 0.3768, 0.4267, 0.9451], ["P", 0.4751, 0.9289, 0.9042], ["O", 0.9483, 0.4917, 0.6264], ["O", 0.9524, 0.9617, 0.7519], ["O", 0.2947, 0.7008, 0.629], ["Y", 0.4796, 0.6437, 0.8713], ["O", 0.1695, 0.75, 0.7911], ["O", 0.6882, 0.6303, 0.8009], ["O", 0.2805, 0.3642, 0.8035], ["O", 0.839, 0.1415, 0.6279], ["O", 0.0043, 0.972, 0.6278], ["O", 0.4895, 0.5371, 0.9647], ["O", 0.3197, 0.9077, 0.6573], ["P", 0.4319, 0.3106, 0.8668], ["P", 0.1968, 0.5512, 0.8471], ["O", 0.6678, 0.0273, 0.6678], ["O", 0.8245, 0.6767, 0.8458], ["P", 0.8174, 0.7351, 0.8785], ["O", 0.4422, 0.047, 0.72], ["O", 0.707, 0.3662, 0.9657], ["P", 0.712, 0.9099, 0.8216], ["O", 0.9417, 0.7327, 0.7991], ["O", 0.1902, 0.8267, 0.9625], ["O", 0.1121, 0.403, 0.6937], ["O", 0.4059, 0.3065, 0.9422], ["O", 0.4707, 0.5351, 0.627], ["P", 0.1088, 0.8344, 0.8019], ["O", 0.1704, 0.6871, 0.9184], ["P", 0.7618, 0.0121, 0.6472], ["O", 0.9818, 0.283, 0.9015], ["O", 0.0666, 0.8182, 0.736], ["O", 0.8476, 0.8813, 0.8168], ["P", 0.837, 0.4919, 0.9505]]}, "definitions": "The barrier for holes is the channel's valence edge less the insulator's, and that for electrons is the insulator's conduction edge less the channel's. By our own rule, the glass's valence edge passes over one filled level for every 20 anions, which in oxides usually puts it 0.2 to 0.7 eV under the highest, and with nitrogen can put it further. Its conduction edge passes over up to as many empty levels that are spread over fewer than ten atoms.", "run_times": ["r²SCAN and HSE06 on the channel's crystal (4 atoms): 11 s on 16 vCPUs (Intel Xeon).", "melt, quench and vibrations of the glass with PET-MAD, 6 runs (109 atoms): 1,951 to 2,861 s each on 4 vCPUs (AMD EPYC).", "r²SCAN relaxation of the glass in the DFT code, 6 runs (109 atoms): 300 to 1,127 s each on 16 vCPUs (AMD EPYC, Intel Xeon).", "levels of the glass in the DFT code, once with HSE06 and twice with dielectric-dependent PBE0, 6 runs (109 atoms): 216 to 643 s each on 16 vCPUs (AMD EPYC, Intel Xeon).", "melt and quench of the insulator on the channel with PET-MAD, 10 runs (292 atoms): 1,308 to 1,960 s each on 16 vCPUs (AMD EPYC).", "r²SCAN relaxation of the stack in the DFT code, 10 runs (382 atoms): 491 to 900 s each on 16 vCPUs (AMD EPYC, Intel Xeon)."]}